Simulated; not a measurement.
{"formula": "Hf2TiInB", "space_group": "P4/mmm", "property": "magnetic ground state among collinear orders", "method": {"name": "r²SCAN", "program": "dft", "known_error": "On metals with no moment on V to Ni or in an f shell in our tests, it told rightly whether a magnet has a net moment or is an antiferromagnet in 4 of 7, gave moments to 7 of 18 that have no magnetic order, and made weak magnets' moments several times too large. Its competing phases and elements may have used any of our builds. Put on one zero, their energies agreed within 0.13 meV per atom in nine of ten, but about one magnetic run in fifty ended in another state."}, "notes": ["The moments are spins alone, and a site's is that within a sphere whose radius is about 0.4 of its atom's shortest bond.", "The values with spin–orbit coupling rest on a further run, with no atom moved and the spins started along c. All the others leave it out."], "caution": "Some of these results are doubtful; see the notes after them.", "structure": {"cell": {"a": 4.577, "c": 4.364}, "sites": [["Hf", "2e", 0, 0.5, 0.5], ["Ti", "1a", 0, 0, 0], ["In", "1c", 0.5, 0.5, 0], ["B", "1b", 0, 0, 0.5]], "relaxed_in": "r²SCAN", "starting_structure": "a calculated one from the Alexandria database"}, "values": {"magnetic_order": "antiferromagnetic", "kind_of_order_is_decided_in_this_method": true, "net_moment_μB_per_formula_unit": 0.0, "site_moments_μB": {"Ti": [0.49, -0.49]}, "with_spin_orbit": {"sizes_of_spin_moments_μB": {"Ti": 0.5}}, "without_it_on_the_same_k_points": {"sizes_of_spin_moments_μB": {"Ti": 0.5}}, "list_of_orders": [{"order": "the ground state's order (spins opposed in all of the Ti–Ti pairs at 4.37 Å and all at 4.57 Å)", "energy_meV_per_magnetic_atom": -35}, {"order": "spins opposed in none of the Ti–Ti pairs at 4.37 Å and all at 4.57 Å (0.4 μB on Ti)", "energy_meV_per_magnetic_atom": -12.6}, {"order": "spins opposed in none of the Ti–Ti pairs at 4.37 Å and half at 4.57 Å (0.3 μB on Ti)", "energy_meV_per_magnetic_atom": -6.2}, {"order": "no moments", "energy_meV_per_magnetic_atom": 0}]}, "ground_state": {"method": "r²SCAN", "program": "dft", "energy_above_hull_meV_per_atom": 33}, "notes_on_the_results": {"notes": ["By their coarse meshes of k-points, the list's energies can be several meV off.", "Spins are opposed in all of the Ti–Ti pairs at 4.36 Å and in all at 4.58 Å. The spins form alternating (111) layers, 2.6 Å apart. Only some starts reach its moments, and DFT often gives such a metal moments that the real one lacks, so this one's may not be real.", "This is the lowest state found from nine collinear starts. The list's distances and energies, per Ti, are from rougher runs with fewer k-points, on the structure relaxed from parallel spins. With the two compared states relaxed and with the full k-points, this state lies 34 meV per Ti below the state without moments."]}}